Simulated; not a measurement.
{"formula": "La3SbN2", "space_group": "Pmmn", "property": "band gap under pressure", "method": {"name": "r²SCAN, from cells of slightly less and more volume with the shape and atoms relaxed, at 0 K", "program": "dft", "known_error": "In our tests of r²SCAN on nine mostly stiff crystals without moments, the gap's dE/d ln V was on average 1.0 eV from the measured one and its dE/dP 7 meV per GPa, though a soft crystal's error per GPa can be many times that."}, "notes": ["The slopes leave out spin–orbit coupling, which can change them."], "caution": "The crystal's structure or ground state is in some doubt; see the notes after the results.", "structure": {"origin_choice": 2, "cell": {"a": 4.385, "b": 12.608, "c": 5.341}, "sites": [["La", "2a", 0.25, 0.25, 0.2226], ["La", "4e", 0.25, 0.0258, 0.7498], ["Sb", "2b", 0.25, 0.75, 0.3077], ["N", "4e", 0.25, 0.0588, 0.1826]], "relaxed_in": "r²SCAN", "starting_structure": "a calculated one from the Alexandria database"}, "values": {"gap_slope_with_pressure_meV_per_GPa": -32.6, "gap_slope_with_log_volume_eV": 2.2, "least_direct_gap_slope_with_log_volume_eV": 2.2, "hydrostatic_bulk_modulus_GPa": 67.3}, "ground_state": {"method": "r²SCAN", "program": "dft", "energy_above_hull_meV_per_atom": 13, "band_gap_eV": 0.14, "band_gap_with_spin_orbit_eV": 0.15, "magnetic_order": "none"}, "notes_on_the_results": {"notes": ["With 1% less and more volume (steps of 0.01 in ln V), and the shape and atoms relaxed, the pressure changes by +0.69 and −0.65 GPa, which is a bulk modulus of 67.3 GPa. Each 1% of volume changes a by 0.18%, b by 0.25% and c by 0.57%.", "The r²SCAN gap changes by −21 meV when squeezed and by +23 meV when stretched, so dE/d ln V is 2.20 eV and dE/dP is −32.6 meV per GPa.", "The gap stays direct, so the least direct gap has nearly the same slope.", "The remaining notes are on the crystal's structure and ground state.", "In r²SCAN, a gap as narrow as this crystal's is often half the real one, or less."]}, "run_times": {"this_property": ["r²SCAN relaxation in a fixed cell, 8 runs (12 atoms, 120 k-points): from 11 s (1 step) to 21 s (6 steps) on 16 vCPUs (AMD EPYC), summing to 2.1 min.", "r²SCAN single point with band energies, 3 runs (12 atoms, 80 k-points, bands at 110 k-points): 14 to 18 s each on 16 vCPUs (AMD EPYC), summing to 50 s.", "Together these used 46 vCPU-minutes."]}}